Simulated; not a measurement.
{"formula": "MnPd3", "space_group": "I4/mmm", "property": "dilute substitutional solute", "of": {"solute": "Cu"}, "method": {"name": "r²SCAN supercell, relaxed in a fixed cell and corrected for its strain", "program": "dft", "known_error": "In pure non-magnetic metals, plain r²SCAN missed 22 measured heats of solution by 0.13 eV on average and up to 0.5, 32 changes of volume by 0.6 Å³ and up to 3.8, with transition metals' the worst, and 18 bindings with a vacancy by 0.07 eV and up to 0.2, and all three heats at saturation were 0.3 to 0.7 eV too high; no compound was checked; no magnet was checked in this functional."}, "notes": ["One atom of Cu took the place of one of Pd or Mn in an antiferromagnetic supercell of 80 atoms that repeats every 8.7 Å, and the atoms were relaxed in the fixed cell. Each of four unlike sites was calculated.", "An element's sites are numbered in the order in which the structure lists them.", "The remaining notes are on the crystal's structure and ground state.", "r²SCAN can give a metal moments that are too large, or that the real one lacks, and can choose the wrong order."], "structure": {"cell": {"a": 3.897, "c": 15.654}, "sites": [["Mn", "4e", 0, 0, 0.1243], ["Pd", "4c", 0, 0.5, 0], ["Pd", "4d", 0, 0.5, 0.25], ["Pd", "4e", 0, 0, 0.3749]], "relaxed_in": "r²SCAN", "starting_structure": "a measured one from the Crystallography Open Database"}, "values": {"replaces": "Pd", "site": ["Pd", "4c", 0, 0.5, 0], "heat_of_solution_from_its_element_eV": -0.08, "chemical_potential_of_the_replaced_atom_for_that_heat_from_its_element_eV": -0.09, "heat_of_solution_at_saturation_eV": 0.09, "change_of_volume_Å3_per_solute_atom": -3.2}, "ground_state": {"method": "r²SCAN", "program": "dft", "energy_above_hull_meV_per_atom": 0, "magnetic_order": "antiferromagnetic"}, "notes_on_the_results": {"notes": ["Its heat of solution on Pd1 is −0.08 eV, counted from fcc Cu (space group Fm-3m), so dissolving it gives off heat. That is for the growth of the host that favours the solute most, with a chemical potential, counted from the element at 0 K, of −0.09 eV for Pd, in equilibrium with solid MnPd₂ from the Materials Project. The heat would be −0.02 eV on Mn, −0.02 eV on Pd3 and 0.03 eV on Pd2, in the growth that favours each. So those differences needn't be site preferences. The Cu prefers the site of Pd1 to that of Mn by 0.16 eV where the host is grown poorest in Pd, and the site of Pd1 to that of Mn by 0.02 eV where it is poorest in Mn. At saturation the heat on Pd1 is 0.09 eV, with chemical potentials, counted from the elements at 0 K, of −0.17 eV for Cu and −0.09 eV for Pd, in equilibrium with solid MnPd₂ from the Materials Project and solid MnPd₆Cu₅ from OQMD. That heat depends on how stable solid MnPd₆Cu₅ really is, for which only a predicted structure was used. The higher the heat at saturation, the less dissolves.", "With the Cu on Pd1, relaxing moves the nearest atoms: 4 Mn by 0.01 Å outwards; 8 Pd by 0.06 Å inwards. The Cu stays on the site, and as nearest neighbours has 8 Pd at 2.70 Å and 4 Mn at 2.77 Å. By the cell's stress and the host's bulk modulus, each atom of Cu would shrink the crystal by 3.2 Å³, or 21% of a mean atom's volume. The Cu itself has next to no moment. The cell has a net moment of 0.63 μB.", "On Mn the Cu would change the volume by −2.7 Å³, and has 12 Pd at 2.74 Å. On Pd3 it would change the volume by −3.1 Å³, and has 8 Pd at 2.70 Å and 4 Mn at 2.77 Å. On Pd2 it would change the volume by −3.0 Å³, and has 8 Pd at 2.71 Å and 4 Mn at 2.77 Å.", "No site between the atoms was calculated. Each cell was relaxed again after the Cu had been pushed 0.3 Å off its place, so that no symmetry could hold it. That gained no more than 0.02 eV. A lower form may still have been missed. Zero-point motion and the entropy of vibrations are left out."]}, "run_times": {"this_property": ["Choice of a supercell: 2 s on 16 vCPUs (AMD EPYC).", "r²SCAN single point (16 atoms, 700 k-points, spin-polarised): 3.2 min on 16 vCPUs (AMD EPYC).", "r²SCAN single point, 11 runs (spin-polarised): from 2.3 min (80 atoms, 18 k-points) to 13 min (80 atoms, 140 k-points) on 16 vCPUs (AMD EPYC), summing to 45 min.", "r²SCAN single point, 3 runs (80 atoms, 140 k-points, spin-polarised): 12 to 15 min each on 32 vCPUs, summing to 42 min.", "r²SCAN relaxation in a fixed cell, 12 runs (80 atoms, 18 k-points, spin-polarised): from 2.6 min to 6.1 min (both of those: 4 steps) on 16 vCPUs (AMD EPYC), summing to 54 min.", "Together these used 50 vCPU-hours.", "Its runs, timed or not, include those on the perfect crystal, but not any shared ones behind its elements' energies and its competing phases."]}}